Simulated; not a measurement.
{"formula": "Fe5Si2B", "space_group": "I4/mcm", "property": "phonon spectrum", "method": {"name": "harmonic phonons by finite displacements in r²SCAN", "program": "Our DFT code for the forces and phonopy 4.13 for the interpolation, with our own scripts for the force constants and sums", "known_error": "In our tests of r²SCAN, 11 of 136 crystals with a measured structure had an imaginary mode, and in 7 crystals whose lowest mode was at 20i to 73i cm⁻¹, VASP's lay within 9 cm⁻¹ of it."}, "notes": ["Those differ slightly, which adds to the error of any difference between the runs, and can by itself fail a check.", "The force constants are from frozen waves at 5 distinct wavevectors, on a superlattice that is at least 8 Å across. One 10.5 Å across wasn't run, since it might have passed our limits on one calculation's memory, time or number of runs.", "Its magnetic state has less symmetry than its space group, as has any distortion that comes with it, which can split modes, and where it makes two kinds of one named point, the softer is listed.", "The electrons are smeared by 0.15 eV, which weakens any anomaly that comes from the Fermi surface.", "The zone's boundary is listed only where a wave doubles the cell.", "The k-points can move a metal's low modes far: in our tests a denser mesh raised one by half in one metal, and made a large imaginary one real in another.", "The dispersion's lines are in the reciprocal axes of the conventional cell, and run from Γ up to the wave that doubles the primitive cell. A point with * is interpolated, which is least sure for the lowest branches, and can make a real mode imaginary. On a superlattice under 10 Å across, a low mode with * can be off by half or more, as one was in our test of HfVGe. The moments make some equivalent directions unlike. Each line is only one of those, and its indices don't say which.", "A negative frequency is an imaginary one.", "Wavevectors q are in the reciprocal axes of the conventional cell. After ≡ comes the shortest equivalent one.", "The remaining notes are on the crystal's structure and ground state.", "r²SCAN puts the magnetic metals Cr, Fe and Co too low in energy beside many of their compounds, so one that has been made can seem unstable, most of all where that element is among its competing phases.", "r²SCAN can give a metal moments that are too large, or that the real one lacks, and can choose the wrong order."], "caution": "Some of these results are doubtful; see the notes after them.", "values": {"has_imaginary_modes": true, "most_imaginary_frequency_cm-1": -133, "most_imaginary_at": "q = (0, 0, 1) ≡ (1, 0, 0)", "highest_frequency_cm-1": 505, "optical_frequencies_at_gamma_cm-1": [-114, 123, 138, 140, 156, 160, 165, 166, 172, 172, 173, 184, 207, 209, 209, 212, 212, 224, 230, 231, 242, 246, 255, 262, 262, 266, 276, 277, 280, 285, 303, 312, 388, 398, 407, 414, 417, 450, 453, 454, 486, 487, 494, 499, 505], "frequencies_at_zone_boundary_cm-1": {"q = (0, 0, 1) ≡ (1, 0, 0)": [-133, 101, 118, 121, 122, 133, 141, 148, 153, 156, 161, 164, 174, 175, 176, 186, 191, 194, 195, 227, 228, 228, 234, 244, 245, 248, 258, 265, 274, 280, 287, 288, 290, 295, 318, 319, 375, 392, 402, 409, 456, 457, 462, 493, 494, 497, 498, 499], "q = (1/2, 1/2, 0)": [-128, 85, 93, 99, 117, 138, 138, 142, 151, 153, 171, 175, 182, 184, 184, 187, 199, 214, 217, 224, 226, 227, 234, 240, 248, 248, 249, 254, 260, 272, 272, 276, 278, 308, 313, 384, 400, 401, 406, 432, 433, 449, 453, 486, 489, 495, 503, 505], "q = (1/2, 0, 1/2)": [96, 114, 132, 134, 138, 139, 144, 153, 162, 164, 176, 180, 184, 186, 190, 192, 204, 204, 214, 215, 220, 220, 228, 228, 232, 238, 254, 260, 274, 279, 284, 288, 295, 299, 351, 358, 410, 411, 427, 434, 439, 441, 452, 454, 490, 491, 494, 494]}, "dispersion_cm-1": {"(ζ, 0, 0)": {"ζ = 0": [-114, 0, 0, 0, 123, 138, 140, 156, 160, 165, 166, 172, 172, 173, 184, 207, 209, 209, 212, 212, 224, 230, 231, 242, 246, 255, 262, 262, 266, 276, 277, 280, 285, 303, 312, 388, 398, 407, 414, 417, 450, 453, 454, 486, 487, 494, 499, 505], "ζ = 1/2*": [-121, 66, 83, 118, 124, 130, 138, 142, 147, 159, 161, 168, 180, 181, 186, 188, 198, 202, 209, 221, 223, 229, 238, 249, 253, 254, 254, 259, 269, 271, 275, 277, 286, 302, 314, 363, 381, 407, 416, 434, 445, 447, 452, 487, 489, 498, 500, 502], "ζ = 1": [-133, 101, 118, 121, 122, 133, 141, 148, 153, 156, 161, 164, 174, 175, 176, 186, 191, 194, 195, 227, 228, 228, 234, 244, 245, 248, 258, 265, 274, 280, 287, 288, 290, 295, 318, 319, 375, 392, 402, 409, 456, 457, 462, 493, 494, 497, 498, 499]}, "(ζ, ζ, 0)": {"ζ = 0": [-114, 0, 0, 0, 123, 138, 140, 156, 160, 165, 166, 172, 172, 173, 184, 207, 209, 209, 212, 212, 224, 230, 231, 242, 246, 255, 262, 262, 266, 276, 277, 280, 285, 303, 312, 388, 398, 407, 414, 417, 450, 453, 454, 486, 487, 494, 499, 505], "ζ = 1/4*": [-121, 49, 59, 96, 115, 139, 139, 144, 152, 153, 158, 178, 179, 180, 180, 195, 209, 210, 219, 223, 223, 227, 239, 241, 251, 251, 257, 258, 262, 267, 275, 280, 283, 306, 313, 378, 397, 402, 420, 428, 442, 447, 452, 486, 489, 495, 502, 504], "ζ = 1/2": [-128, 85, 93, 99, 117, 138, 138, 142, 151, 153, 171, 175, 182, 184, 184, 187, 199, 214, 217, 224, 226, 227, 234, 240, 248, 248, 249, 254, 260, 272, 272, 276, 278, 308, 313, 384, 400, 401, 406, 432, 433, 449, 453, 486, 489, 495, 503, 505]}, "(0, 0, ζ)": {"ζ = 0": [-114, 0, 0, 0, 123, 138, 140, 156, 160, 165, 166, 172, 172, 173, 184, 207, 209, 209, 212, 212, 224, 230, 231, 242, 246, 255, 262, 262, 266, 276, 277, 280, 285, 303, 312, 388, 398, 407, 414, 417, 450, 453, 454, 486, 487, 494, 499, 505], "ζ = 1/2*": [97, 110, 110, 134, 139, 140, 142, 162, 171, 173, 176, 179, 182, 186, 188, 192, 193, 208, 213, 214, 215, 216, 226, 231, 231, 231, 243, 270, 280, 288, 293, 293, 295, 295, 343, 369, 399, 406, 413, 423, 444, 454, 455, 456, 491, 491, 494, 497], "ζ = 1": [-133, 101, 118, 121, 122, 133, 141, 148, 153, 156, 161, 164, 174, 175, 176, 186, 191, 194, 195, 227, 228, 228, 234, 244, 245, 248, 258, 265, 274, 280, 287, 288, 290, 295, 318, 319, 375, 392, 402, 409, 456, 457, 462, 493, 494, 497, 498, 499]}}, "density_of_states": {"bin_width_cm-1": 40, "percent_of_modes": [0, 1, 4, 12, 16, 16, 14, 8, 1, 4, 7, 7, 9], "percent_imaginary": 1.0}, "mean_frequency_cm-1": null, "zero_point_energy_meV_per_atom": null, "vibrational_entropy_J_per_K_mol_atoms": null, "isochoric_heat_capacity_J_per_K_mol_atoms": null}, "structure": {"cell": {"a": 8.72, "c": 4.414}, "sites": [["Fe", "4b", 0, 0.5, 0.25], ["Fe", "16k", 0.0692, 0.2092, 0], ["Si", "8h", 0.1692, 0.6692, 0], ["B", "4a", 0, 0, 0.25]], "relaxed_in": "r²SCAN", "starting_structure": "a calculated one from the Materials Project"}, "ground_state": {"method": "r²SCAN", "program": "our DFT code", "energy_above_hull_meV_per_atom": 45, "magnetic_order": "antiferromagnetic"}, "notes_on_the_results": {"notes": ["The imaginary modes weren't calculated again with more k-points, although too few can make one where the bands are steep.", "There are imaginary modes at 4 of the 5 wavevectors that were calculated. The lowest calculated mode is 133i cm⁻¹ at the zone-boundary point q = (0, 0, 1) ≡ (1, 0, 0). It has 88% of its kinetic energy on B and 11% on Fe, and moves the atoms mostly along c. B moves furthest. So in r²SCAN the crystal would distort at 0 K, but that functional can invent such a mode in a magnetic metal. In our test it gave a stable ferromagnet (hcp Co) a mode of about 250i cm⁻¹ in two codes, where PBEsol has a real one at 266 cm⁻¹.", "The sums over the modes don't count as values, since they need every mode to be real. With every imaginary mode, which is 1.0% of all, taken as a real one of the same size, the sums over the zone give a mean frequency of 270 cm⁻¹, a zero-point energy of 50.2 meV per atom, and at 298 K an entropy of 23.0 and a heat capacity of 21.3 J/(K·mol of atoms).", "The forces are those of its calculated antiferromagnetic order at 0 K."]}, "run_times": {"this_property": ["Our DFT code, r²SCAN single point, 29 runs (spin-polarised): from 3.8 min (32 atoms, 252 k-points) to 8.4 min (64 atoms, 126 k-points) on 16 vCPUs (AMD EPYC), summing to 2.6 h.", "Our DFT code, r²SCAN single point, 36 runs (64 atoms, 126 k-points, spin-polarised): 56 min to 4.3 h each on 16 vCPUs (AMD EPYC), summing to 70 h.", "phonopy, phonon spectrum and thermal properties from given force constants (16 atoms): 4 s on 4 vCPUs (Intel Xeon).", "phonopy, phonon density of states from given force constants (16 atoms): 2 s on 4 vCPUs (Intel Xeon).", "phonopy, phonon dispersion from given force constants (16 atoms): 2 s on 4 vCPUs (Intel Xeon).", "Together these used 1157 vCPU-hours."]}}